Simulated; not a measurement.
{"formula": "Cu5O2(SeO3)2Cl2", "space_group": "P2_1/c", "property": "magnetic ordering temperature, exchange couplings and magnons", "method": {"name": "r²SCAN+U (U = 3 eV on Cu) fit to collinear orders' energies, with a classical Monte Carlo", "program": "The DFT code and UppASD 6.0.2", "known_error": "Our tests had too few crystals with such spins to give its error."}, "notes": ["The couplings are from the energies of collinear orders, with the relaxed crystal held. 23 runs were made, in cells of up to 68 atoms. The k-meshes have 12 to 20 points.", "Without a U, this fit gave KCuF₃ five times its measured temperature, so with spins on Cu its temperatures may be far too high.", "The Curie–Weiss temperature is much rougher than an ordering temperature, and can have the wrong sign where couplings compete.", "A coupling's neighbours are the number of such pairs that an atom of its first site has, on average.", "With the same couplings, quantum spins S would have mean-field and Curie–Weiss temperatures (S + 1)/S times as large as these classical ones.", "With a U the couplings and magnons may still be too strong. Classical spins order too low, which can hide that in the temperature.", "An element's sites are numbered as they come in the structure.", "The remaining notes are on the crystal's structure and ground state.", "In our tests on ten oxides and oxychlorides of divalent Cu, the gap in r²SCAN with a U missed measured ones by 0.4 eV on average, and was from 1.0 too narrow to 0.4 too wide.", "r²SCAN+U can choose the wrong magnetic order, or give one to a crystal that really has none."], "caution": "Some of these results are doubtful; see the notes after them.", "structure": {"cell": {"a": 6.065, "b": 13.751, "c": 5.605, "beta": 95.6}, "sites": [["Cu", "2a", 0, 0, 0], ["Cu", "4e", 0.0711, 0.1892, 0.4494], ["Cu", "4e", 0.2401, 0.5036, 0.011], ["Se", "4e", 0.4382, 0.1347, 0.1009], ["Cl", "4e", 0.1668, 0.6742, 0.7636], ["O", "4e", 0.0043, 0.5615, 0.1801], ["O", "4e", 0.2523, 0.2216, 0.1848], ["O", "4e", 0.2772, 0.0579, 0.9265], ["O", "4e", 0.4737, 0.0731, 0.3691]], "relaxed_in": "r²SCAN+U (U = 3 eV on Cu)", "starting_structure": "a measured one from the Crystallography Open Database"}, "values": {"neel_temperature_K": null, "mean_field_temperature_K": 96, "curie_weiss_temperature_K": -3.4, "model_keeps_the_order": true, "magnon_bandwidth_meV": 81, "fastest_magnon_speed_km_per_s": 8.6, "mean_spins_with_what_they_induce_μB": {"Cu1": 1.0, "Cu2": 1.0, "Cu3": 1.0}, "chief_couplings": [{"pair": "Cu2–Cu3", "distance_Å": 2.85, "neighbours": 1, "spins": "parallel", "J_meV": 8.2}, {"pair": "Cu3–Cu3", "distance_Å": 2.91, "neighbours": 1, "spins": "parallel", "J_meV": 10.1}, {"pair": "Cu3–Cu3", "distance_Å": 3.17, "neighbours": 1, "spins": "opposed", "J_meV": -11.7}, {"pair": "Cu1–Cu3", "distance_Å": 3.08, "neighbours": 2, "spins": "opposed", "J_meV": 6.1}, {"pair": "Cu1–Cu3", "distance_Å": 3.23, "neighbours": 2, "spins": "opposed", "J_meV": -5.7}, {"pair": "Cu2–Cu2", "distance_Å": 3.26, "neighbours": 2, "spins": "parallel", "J_meV": -0.9}, {"pair": "Cu1–Cu2", "distance_Å": 3.62, "neighbours": 2, "spins": "opposed", "J_meV": -6.9}, {"pair": "Cu1–Cu2", "distance_Å": 4.31, "neighbours": 2, "spins": "opposed", "J_meV": -1.2}]}, "ground_state": {"method": "r²SCAN+U", "program": "dft", "energy_above_hull_meV_per_atom": 0, "magnetic_order": "antiferromagnetic"}, "notes_on_the_results": {"notes": ["They are fitted to E = −Σ J e·e over pairs of unit vectors, so a positive J favours parallel spins. There are 16 couplings, out to 5.4 Å, which take in those of longer bonds. Of the couplings, 8 are too small to tell from none, and taken as none. The fit misses the energies by 0.56 meV per spin, where those energies span 25 meV per spin. So large a misfit could hide weak couplings that matter, so the results are rough.", "All of one atom's couplings add up to: Cu1 +15.2, Cu2 +14.5, Cu3 +29.4 meV. In such a sum each counts as positive where it favours this order. In the model, parallel spins lie 11 meV per spin above this order, with the structure held.", "This order isn't quite stable in the model, but cooling it in UppASD finds nothing that is lower by a thousandth of its energy.", "In a classical Monte Carlo (UppASD) it orders at 24 K, against 96 K in mean field. Many other orders have almost the same energy, and the order in which the simulated sample began may only be frozen in, so the Monte Carlo's figure is an upper bound.", "The magnons are from linear spin-wave theory without anisotropy. The long waves' speed in the slowest direction couldn't be settled."]}, "run_times": {"this_property": ["r²SCAN+U single point, 23 runs (spin-polarised): from 11 s (34 atoms, 20 k-points) to 2.5 min (68 atoms, 12 k-points) on 16 vCPUs, summing to 18 min.", "UppASD, classical Heisenberg Monte Carlo temperature scan with the model's ground state and spin waves (20 spins and 56 couplings per cell, supercells of some thousands of spins): 62 s on 16 vCPUs (AMD EPYC).", "Together these used 5.0 vCPU-hours."]}}